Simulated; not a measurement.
{"formula": "Sc4CTe2Se", "space_group": "P2/m", "property": "band gap", "method": {"name": "HSE06, without phonons or spin–orbit coupling, but for the values that name the coupling", "program": "dft", "known_error": "In our tests HSE06 closed several narrow gaps, of up to 0.3 eV, and an optical one of 0.75 eV. A zero can also be false where the real crystal has a lower symmetry."}, "notes": ["The calculation keeps the crystal's symmetry, so it could miss a gap that needs orbitals or charges to order, or atoms to pair."], "values": {"band_gap_eV": 0.0, "band_gap_with_spin_orbit_eV": 0.0}, "structure": {"cell": {"a": 6.697, "b": 3.771, "c": 6.918, "beta": 108.47}, "sites": [["Sc", "2m", 0.2224, 0, 0.8052], ["Sc", "2n", 0.1982, 0.5, 0.1895], ["C", "1a", 0, 0, 0], ["Te", "1f", 0, 0.5, 0.5], ["Te", "1g", 0.5, 0, 0.5], ["Se", "1e", 0.5, 0.5, 0]], "relaxed_in": "r²SCAN", "starting_structure": "a calculated one from the Alexandria database"}, "ground_state": {"method": "r²SCAN", "program": "dft", "energy_above_hull_meV_per_atom": 53, "band_gap_eV": 0.0, "band_gap_with_spin_orbit_eV": 0.0, "magnetic_order": "none"}, "notes_on_the_results": {"notes": ["When HSE06 is made self-consistent with spin–orbit coupling, there is still no gap."]}, "run_times": {"this_property": ["HSE06 single point with band energies (8 atoms, 96 k-points, bands at 7 k-points): 24 s on 16 vCPUs (AMD EPYC).", "r²SCAN+SOC single point with band energies (8 atoms, 168 k-points, with a search for the band edges over many further k-points): 19 s on 16 vCPUs (AMD EPYC).", "HSE06+SOC single point with band energies (8 atoms, 96 k-points, bands at 2 k-points): 3.0 min on 16 vCPUs (AMD EPYC).", "Together these used 60 vCPU-minutes."]}}